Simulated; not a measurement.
{"formula": "Sr2AgO2F2", "space_group": "I4/mmm", "property": "orbital make-up of the electronic states", "method": {"name": "r²SCAN, with Löwdin's projections of the states", "program": "our DFT code", "known_error": "In our tests on 61 crystals, our DFT code and VASP agreed within 0.05 eV on a centre and 1 point on a share nine times in ten, but another choice of orbitals often changes a share by 10 to 60% of itself, and typically moves a centre by 0.1 eV, or by 0.3 for an early metal's d and 0.7 for a metal's p."}, "notes": ["Our DFT code projects the states on free atoms' orbitals, made orthogonal by Löwdin's method, and our own script averages over energy, so counts and shares are approximate.", "A shell's centre is the mean energy of the middle 80% of its filled states, over all its element's atoms, and its marks are the means around their 10% and 90% points. Its count includes its share of the bonds, so a formally empty shell has one too.", "What a shell has below the lowest energy that is counted, as in the 2s bands of N, O and F, is left out, so its count can be short.", "Energies are from the Fermi level, and states are counted down to −12 eV. A shell may have gaps between its marks, so its centre is a mean and needn't be a level. Weight in a distant band can pull a mark far out, and the centre too.", "Densities of states are of both spins, and are converged to about 5%, except beside narrow peaks and in dips. Those at the Fermi level are averaged over about 0.1 eV, so beside a steep edge they take in its tail.", "The rest of the states lies in shells that aren't named, such as most elements' outer s, or in no orbital, as between the atoms. Most metals' empty p shells aren't projected on, so their neighbours' counts and shares take in part of that weight.", "The empty d shell of Sr is projected on for the shares, and not for the counts.", "The d shell of Sr is wide enough to take in part of the neighbours' states, so its weight at the Fermi level can be too high."], "caution": "The crystal's structure or ground state is in some doubt; see the notes after the results.", "structure": {"cell": {"a": 4.173, "c": 12.455}, "sites": [["Ag", "2a", 0, 0, 0], ["Sr", "4e", 0, 0, 0.3634], ["O", "4c", 0, 0.5, 0], ["F", "4d", 0, 0.5, 0.25]], "relaxed_in": "r²SCAN", "starting_structure": "a calculated one, made by putting other elements into a structure from the Materials Project or the Crystallography Open Database and relaxing it with the learned potential PET-OMat"}, "values": {"filled_shells": {"Ag 4d": {"electrons_per_atom": 9.4, "centre_eV": -4.32, "lower_mark_eV": -6.0, "upper_mark_eV": -1.7}, "O 2p": {"electrons_per_atom": 5.2, "centre_eV": -2.82, "lower_mark_eV": -5.8, "upper_mark_eV": -1.3}, "F 2p": {"electrons_per_atom": 5.8, "centre_eV": -4.92, "lower_mark_eV": -5.4, "upper_mark_eV": -4.4}}, "states_at_the_fermi_level_per_eV_per_atom": 0.077, "mean_states_per_eV_per_atom_in_ranges_from_the_fermi_level": {"−1.5 to 0 eV": 0.3, "−0.3 to 0 eV": 0.087, "0 to 0.3 eV": 0.073, "0 to 1.5 eV": 0.062}, "shares_at_the_fermi_level_percent": {"O 2p": 48, "Ag 4d": 39, "Sr 4d": 1, "the rest": 13}, "states_at_the_fermi_level_per_eV_per_atom_of_its_element": {"Ag 4d": 0.21, "Sr 4d": 0.003, "O 2p": 0.13, "F 2p": 0.0}}, "ground_state": {"method": "r²SCAN", "program": "our DFT code", "energy_above_hull_meV_per_atom": 11, "magnetic_order": "none"}, "notes_on_the_results": {"notes": ["Within 1.5 eV of the Fermi level the density of states, per eV and atom and averaged over about 0.1 eV, is highest (1.21) at −1.40 eV. It stays above half of that from −1.98 to −1.23 eV, which reaches beyond those 1.5 eV. Within 1.5 eV of the Fermi level it is lowest (0.050) at the upper end of that range.", "The remaining notes are on the crystal's structure and ground state.", "By the formula's charges, there are holes on its Ag or its anions, which r²SCAN may spread too far. So the real crystal may have moments or a gap, as most other salts with such holes do in our calculations."]}, "run_times": {"this_property": ["Our DFT code, r²SCAN single point with density of states, 2 runs (7 atoms, 9×9×9 k-mesh, 17×17×17 k-mesh for the density of states): 11 to 12 s each on 16 vCPUs (AMD EPYC).", "Of these, the runs added for the analysis of the shells (methods run: r²SCAN) used 3.2 vCPU-minutes.", "Of these, the runs added for the analysis of the Fermi level (methods run: r²SCAN) used 2.9 vCPU-minutes.", "A calculation may also rest on runs that weren't added for it."]}}